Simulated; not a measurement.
{"formula": "InTaO4", "space_group": "P2/c", "property": "the gap's shift by zero-point motion and by warming, and its slope", "method": {"name": "the gap with temperature, starting from the crystal as relaxed in r²SCAN", "program": "VASP 6.6.1; our DFT code; the learned potential PET-OMAD; the learned potential PET-MAD", "settings": {"functional": "r2SCAN"}, "run_in": "r²SCAN", "in_general": "Second-order perturbation theory (Allen, Heine and Cardona, non-adiabatic) shifts the ground state's band edges by PBEsol's or r²SCAN's harmonic phonons, corrected for long polar waves. Thermal expansion comes from a learned potential, which relaxes the crystal itself, and its effect from the ground state's method. Anharmonicity, spin–orbit coupling and excitons are omitted. PBE's zero-point shifts mostly lie within 25% of measured ones (Miglio and others, 2020), and slopes are usually too gentle. A run that names no functional takes r²SCAN where the tool allows that for the crystal, and otherwise PBEsol. In our tests on 15 crystals, r²SCAN's zero-point shifts were 40% over measured ones at the median. PBEsol's shifts are ABINIT's or Quantum ESPRESSO 7.5's, with our own pseudopotentials. r²SCAN's are VASP's, from displaced supercells. Our scripts join the sums and work out α, the expansion, supercells' force constants and, outside ABINIT, the longest waves."}, "caution": "Some of these results are doubtful; see the notes after them.", "structure": {"cell": {"a": 4.843, "b": 5.799, "c": 5.168, "beta": 91.31}, "sites": [["In", "2e", 0, 0.1772, 0.25], ["Ta", "2f", 0.5, 0.6733, 0.25], ["O", "4g", 0.2404, 0.1202, 0.5994], ["O", "4g", 0.2856, 0.3969, 0.0633]], "relaxed_in": "r²SCAN", "starting_structure": "a measured one from the Crystallography Open Database"}, "values": {"zero-point_shift_of_the_gap_with_r²SCAN's_phonons_in_meV": null, "shift_of_the_gap_at_300_K_from_the_static_crystal's_with_r²SCAN's_phonons_in_meV": null, "change_of_the_gap_with_temperature_near_300_K_with_r²SCAN's_phonons_in_meV/K": null, "change_of_the_gap_with_temperature_near_300_K_at_a_fixed_lattice_with_r²SCAN's_phonons_in_meV/K": -0.673, "zero-point_shift_of_the_gap_at_a_fixed_lattice_with_r²SCAN's_phonons_in_meV": -469, "shift_of_the_gap_at_300_K_at_a_fixed_lattice_with_r²SCAN's_phonons_in_meV": -579, "band_gap_at_300_K_with_r²SCAN's_phonons_in_eV": null, "Fröhlich_coupling_α_of_the_more_strongly_coupled_carrier_with_r²SCAN's_phonons": 3.3}, "notes_on_the_results": {"notes": ["The gap with temperature, by the non-adiabatic theory of Allen, Heine and Cardona in VASP, with r²SCAN's electrons and harmonic phonons in the ground state's own cell. Between the ground state's band edges this calculation has a gap of 4.25 eV.", "At a fixed lattice, zero-point motion moves the valence edge (at a point near k = (0.33, 0, −0.26)) by +266 meV and the conduction edge (at a point near k = (0.13, 0, 0.45)) by −202, and so the gap by −469. At 300 K these are +342, −236 and −579 meV.", "For comparison, the long-range field of polar phonons alone would bind a hole by 250 meV (α = 3.3, with ⟨√m⟩² = 2.3 electron masses), and an electron by 180 meV (α = 2.4, with ⟨√m⟩² = 1.2 electron masses). That is Fröhlich's αħω, with ε∞ = 4.5, ε₀ = 16.5 and a mean polar phonon of 75 meV. The Born charges and ε∞ are by perturbation theory in our DFT code, with r²SCAN.", "The phonons' mean energy is 46 meV. The atoms' root mean square displacements along one axis at 0 and 300 K are, in pm: O 5.4 and 7.8; In 3.2 and 6.6; Ta 2.7 and 6.1.", "The crystal distorts, or has imaginary modes at rest or under a slight strain, in the learned potential PET-OMAD, which relaxes the structure in place of DFT. The thermal expansion is left out, since in the learned potential PET-MAD, which relaxes the structure in place of DFT, the crystal's phonons, averaged over its pulls and pushes, have an imaginary mode of 47i cm⁻¹. It may be unstable, or turn so under a slight strain, but a potential can also invent such a mode.", "Without the expansion there are no totals. At a fixed lattice, the gap changes by −0.673 meV/K near 300 K.", "The phonons were calculated in one supercell, of 48 atoms and with one wave vector for its electrons, and interpolated to a mesh of 18×14×14, with a correction for longer polar waves. Halving that mesh moves the shifts at 0 and 300 K by 4 and 7 meV, and the slope by 0.02 meV/K. The sum's broadening, of 20 meV, makes the polar phonons' part of the slope a tenth or two too steep. Spin–orbit coupling is left out, which with Ta can change an edge and its shift."]}, "run_times": {"this_calculation": ["Our DFT code, r²SCAN single point (12 atoms, 72 k-points): 7 s on 4 vCPUs (AMD EPYC).", "Our DFT code, r²SCAN DFPT permittivity and Born charges with their ground state (12 atoms, 72 k-points, 288-point k-mesh for the field's response in a reduced basis): 87 s on 16 vCPUs (Intel Xeon).", "The learned potential PET-OMAD, relaxation, and quasi-harmonic phonons in supercells (12-atom unit cell): 2.3 min on 4 vCPUs (AMD EPYC).", "The learned potential PET-MAD, relaxation, and quasi-harmonic phonons in supercells (12-atom unit cell): 2.6 min on 4 vCPUs (AMD EPYC).", "Our DFT code, r²SCAN single point with band energies, 5 runs (12 atoms, 72 k-points): from 5 s (bands at 1 k-point) to 9 s (bands at 14 k-points) on 4 vCPUs (AMD EPYC), summing to 38 s."]}}